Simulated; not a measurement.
{"material": "amorphous Al₆₀Si₂₂Ti₁₈ oxide", "family": "silicate glasses and oxynitrides", "design": {"base": "Al", "second": "Si", "second_percent": 22, "third": "Ti", "third_percent": 18, "fourth": null, "fourth_percent": 0, "nitrogen": 0}, "nominal_atomic_percent": {"Al": 22.22, "O": 62.96, "Si": 8.15, "Ti": 6.67}, "method": "One cell of this glass, which learned potentials quenched from the melt and DFT then relaxed. One cell's values scatter about the glass's. Springs kept the hot anions from pairing. So fast a quench leaves more disorder than a real glass has, and the composition may really crystallise or unmix. VASP then calculated the cells in r²SCAN+rVV10 at one k-point, without spin. A learned potential proposes how the ions follow a strain or a field, and directions in which it slides are pinned. That can leave one cell's modulus a fifth too high. The moduli are Voigt's averages, an upper bound. Neighbours are counted within 1.32 times the cation's usual distance to its three nearest anions, and their means are over the cations. The mean bond length averages each kind of bond's median. The formation energy is from the elements' crystals and molecules, with no correction. The electrons' responses are plain r²SCAN's. The spectrum is of independent electrons on a finer mesh, with the empty bands raised by HSE06's shift. Tauc's line is fitted where α is 30,000 to 200,000 per cm, and no gap is given where it ends well below the cells' lowest transitions. The index is at 633 nm, from ε∞ in a finite field, with that spectrum's dispersion.", "check_against_measurements": {"summary": "Against measurements on dense films and bulk glasses of oxides and oxynitrides, this method's mean error, and its root-mean-square error in a change, were: density 1% low and 5% (45 cases); Young's modulus 18% low and 21% (29 cases); index 1% high and 3% (34 cases); dielectric constant κ 3% low and 37% (76 cases); Tauc gap 13% low and 23% (31 cases, and 1 with no value). Over amorphous materials of all sorts, they were 1% high and 2% for 50 bond lengths, and 1% high and 13% for 53 coordination numbers. No formation energy or thermal conductivity was compared.", "properties": {"density": {"bar": "met", "least_change_taken_as_resolved": "12%"}, "Young's modulus": {"bar": "missed, with an error in a change of 21% (23% among films), against a bar of 11% and 64% for predicting no change", "least_change_taken_as_resolved": "26%"}, "refractive index": {"bar": "missed, with an error in a change of 4.1% among films, against a bar of 3.5% and 19% for predicting no change", "least_change_taken_as_resolved": "7%"}, "dielectric constant κ": {"bar": "missed, with an error in a change of 37% (45% among films), against a bar of 15% and 90% for predicting no change", "least_change_taken_as_resolved": "45%"}, "Tauc gap": {"bar": "missed, with an error in a change of 23%, against a bar of 9% and 39% for predicting no change", "least_change_taken_as_resolved": "26%"}, "mean bond length": {"bar": "missed, with an error in a change of 2.7% among films, against a bar of 2% and 22% for predicting no change", "least_change_taken_as_resolved": "4%"}, "mean coordination number": {"bar": "missed, with an error in a change of 13% (15% among films), against a bar of 10% and 69% for predicting no change", "least_change_taken_as_resolved": "17%"}}}, "atoms_in_the_cell": {"Al": 22, "O": 61, "Si": 8, "Ti": 6}, "density_g_per_cm3": 2.986, "youngs_modulus_gpa": 93.081, "mean_coordination": 4.333, "mean_bond_length_angstrom": 1.774, "formation_energy_ev_per_atom": -3.131, "static_dielectric_constant": 8.391, "refractive_index": 1.731, "tauc_gap_ev": 4.358, "bulk_modulus_gpa": 61.766, "shear_modulus_gpa": 37.267, "electronic_dielectric_constant": 2.926, "hse06_gap_between_levels_at_gamma_ev": 4.472, "failures": [], "structure_from_the_learned_potential": {"cubic_cell_side_angstrom": 10.525, "positions_angstrom": {"Al": [[6.104, 1.927, 7.649], [0.448, 9.345, 1.276], [7.336, 4.238, 8.772], [9.559, 1.789, 4.938], [5.335, 9.047, 7.319], [7.072, 6.575, 6.944], [2.816, 5.571, 1.875], [7.351, 6.019, 3.625], [1.558, 8.132, 7.638], [5.161, 3.972, 2.654], [9.52, 4.099, 10.349], [8.892, 6.86, 1.191], [4.008, 6.189, 6.644], [9.198, 6.87, 8.951], [8.744, 9.691, 10.001], [1.122, 0.801, 9.676], [5.942, 0.002, 10.308], [6.666, 0.451, 4.969], [3.019, 0.478, 1.621], [3.184, 0.703, 7.298], [5.591, 6.74, 1.117], [3.486, 9.542, 9.924]], "O": [[9.566, 5.802, 10.43], [9.181, 3.615, 8.678], [6.541, 1.612, 9.669], [9.703, 10.236, 2.239], [6.811, 9.84, 6.397], [10.443, 10.154, 10.271], [1.993, 6.595, 3.07], [2.787, 8.099, 9.065], [0.855, 8.589, 4.434], [0.446, 0.754, 4.702], [6.016, 1.802, 5.827], [9.372, 9.624, 5.822], [4.844, 6.872, 10.086], [9.238, 1.844, 6.656], [2.394, 6.149, 0.3], [8.619, 7.993, 10.23], [4.584, 5.558, 2.042], [4.679, 4.481, 6.615], [0.404, 3.9, 6.752], [6.322, 10.134, 3.431], [4.117, 8.776, 3.993], [8.186, 7.872, 7.295], [7.151, 5.509, 5.572], [0.241, 5.887, 4.989], [5.433, 7.29, 7.061], [1.297, 9.696, 6.796], [4.39, 0.139, 0.567], [10.432, 7.755, 1.721], [8.393, 10.232, 8.394], [5.254, 9.523, 9.045], [7.719, 3.869, 0.017], [6.607, 4.387, 3.583], [2.199, 9.529, 1.019], [3.03, 1.092, 3.195], [9.735, 3.435, 4.435], [0.343, 3.465, 0.596], [6.563, 7.571, 3.976], [4.391, 1.957, 8.026], [4.048, 6.23, 4.824], [2.746, 3.509, 9.762], [5.525, 2.869, 1.351], [2.665, 1.81, 6.07], [8.141, 1.048, 4.182], [1.915, 1.527, 0.641], [3.334, 5.678, 8.29], [4.134, 9.98, 6.614], [5.322, 8.348, 1.735], [2.639, 3.821, 1.877], [7.743, 5.866, 8.418], [5.542, 4.151, 9.271], [2.563, 0.153, 8.914], [2.606, 7.358, 6.429], [9.052, 6.351, 3.101], [1.776, 3.856, 4.467], [4.544, 3.283, 4.181], [0.572, 1.927, 8.545], [6.958, 3.398, 7.278], [0.159, 7.376, 8.234], [7.418, 10.09, 0.638], [7.964, 1.894, 1.493], [7.21, 6.328, 1.589]], "Si": [[6.851, 2.594, 0.524], [0.377, 4.274, 5.159], [8.322, 9.433, 7.009], [1.911, 3.185, 0.592], [0.43, 9.86, 5.44], [10.118, 2.779, 7.615], [3.333, 6.622, 9.631], [5.584, 8.637, 3.284]], "Ti": [[0.197, 7.035, 3.572], [8.078, 0.329, 2.373], [6.025, 3.882, 5.481], [2.94, 7.519, 4.544], [2.879, 2.408, 4.44], [4.036, 3.799, 8.508]]}}, "structure_relaxed_by_dft": {"cubic_cell_side_angstrom": 10.499, "positions_angstrom": {"Al": [[6.087, 1.916, 7.614], [0.462, 9.322, 1.283], [7.314, 4.216, 8.751], [9.526, 1.807, 4.914], [5.325, 9.022, 7.301], [7.056, 6.561, 6.928], [2.81, 5.558, 1.875], [7.326, 6.001, 3.618], [1.567, 8.129, 7.617], [5.135, 3.958, 2.646], [9.489, 4.083, 10.344], [8.874, 6.841, 1.185], [3.997, 6.163, 6.627], [9.175, 6.859, 8.923], [8.728, 9.671, 9.978], [1.128, 0.79, 9.654], [5.935, 10.499, 10.288], [6.63, 0.452, 4.943], [3.027, 0.47, 1.632], [3.16, 0.679, 7.275], [5.587, 6.716, 1.099], [3.488, 9.508, 9.914]], "O": [[9.555, 5.787, 10.399], [9.146, 3.582, 8.678], [6.534, 1.611, 9.653], [9.701, 10.218, 2.248], [6.794, 9.827, 6.377], [10.425, 10.125, 10.255], [1.987, 6.578, 3.064], [2.792, 8.074, 9.036], [0.863, 8.592, 4.405], [0.45, 0.785, 4.685], [5.979, 1.804, 5.795], [9.364, 9.6, 5.805], [4.84, 6.821, 10.046], [9.206, 1.847, 6.63], [2.383, 6.123, 0.3], [8.586, 7.972, 10.205], [4.578, 5.549, 2.037], [4.66, 4.459, 6.602], [0.395, 3.907, 6.753], [6.295, 10.117, 3.406], [4.084, 8.756, 3.949], [8.165, 7.859, 7.281], [7.128, 5.509, 5.545], [0.249, 5.908, 5.004], [5.417, 7.266, 7.05], [1.321, 9.7, 6.771], [4.387, 0.149, 0.567], [10.405, 7.737, 1.717], [8.375, 10.22, 8.376], [5.25, 9.493, 9.025], [7.684, 3.879, 0.027], [6.592, 4.361, 3.568], [2.213, 9.49, 1.024], [3.036, 1.085, 3.207], [9.701, 3.459, 4.426], [0.332, 3.449, 0.629], [6.541, 7.562, 3.953], [4.385, 1.925, 8.009], [4.062, 6.203, 4.805], [2.727, 3.484, 9.743], [5.501, 2.846, 1.358], [2.654, 1.829, 6.079], [8.112, 1.049, 4.172], [1.911, 1.507, 0.65], [3.302, 5.646, 8.259], [4.129, 9.95, 6.579], [5.306, 8.328, 1.697], [2.645, 3.805, 1.887], [7.732, 5.843, 8.39], [5.514, 4.124, 9.235], [2.564, 0.136, 8.896], [2.606, 7.339, 6.41], [9.031, 6.328, 3.104], [1.772, 3.869, 4.468], [4.524, 3.289, 4.181], [0.577, 1.912, 8.522], [6.941, 3.39, 7.248], [0.156, 7.392, 8.21], [7.411, 10.072, 0.646], [7.963, 1.906, 1.498], [7.198, 6.308, 1.589]], "Si": [[6.834, 2.591, 0.53], [0.372, 4.289, 5.161], [8.307, 9.422, 6.988], [1.902, 3.165, 0.606], [0.442, 9.857, 5.416], [10.088, 2.769, 7.605], [3.321, 6.59, 9.6], [5.56, 8.622, 3.251]], "Ti": [[0.185, 7.028, 3.562], [8.071, 0.334, 2.368], [6.009, 3.87, 5.454], [2.938, 7.484, 4.531], [2.864, 2.408, 4.441], [4.006, 3.763, 8.476]]}}, "run_times": ["melt and quench on the learned potential PET-MAD-S 1.6 (with VASP's single points, to correct its pressure), 6 runs (97 to 100 atoms): 6,157 to 6,892 s each on 4 vCPUs (AMD EPYC).", "r²SCAN+rVV10 relaxation in VASP, 6 runs (97 to 100 atoms): 379 to 1,266 s each on 16 vCPUs (AMD EPYC).", "r²SCAN response to a field in VASP, 4 runs (97 to 100 atoms): 1,277 to 1,720 s each on 16 vCPUs (AMD EPYC, Intel Xeon).", "r²SCAN+rVV10 force constants in VASP, 4 runs (97 to 100 atoms): 704 to 968 s each on 16 vCPUs (AMD EPYC).", "r²SCAN+rVV10 elastic constants in VASP, 6 runs (97 to 100 atoms): 664 to 1,671 s each on 16 vCPUs (AMD EPYC).", "HSE06 levels in VASP, 4 runs (97 to 100 atoms): 122 to 237 s each on 16 vCPUs (AMD EPYC).", "r²SCAN optical spectrum in VASP, 4 runs (97 to 100 atoms): 384 to 660 s each on 16 vCPUs (AMD EPYC, Intel Xeon)."]}